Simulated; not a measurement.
{"title": "A matched pair for the selective deposition of HfO₂: Hf(NMe₂)₄, with aniline as the inhibitor, on W(110) and on bare HfO₂", "precursor": "Hf(NMe₂)₄ [tetrakis(dimethylamido)hafnium]", "inhibitor": "aniline", "co-reactant": "H₂O [water]", "series": ["Selective deposition: Hf(NMe₂)₄ [tetrakis(dimethylamido)hafnium], after aniline, on two surfaces. The first is bare W(110), and the second is each member in turn"], "method": "Plane-wave PAW DFT, on periodic slabs. Learned potentials quenched any glass and proposed the poses and paths, and r²SCAN+rVV10 refined the lowest, so it gives the structures, bond lengths and charges. The other functionals' energies are single points on those structures, with hybrids only where the slab has a gap. A lower pose or path may exist, and only a few sorts of first reaction were searched. On a layer those were up to three sorts at what is left of the surface, and one attack on the inhibitor.", "known_errors": "Such calculations failed our test of whether they predict a measured selectivity. A kinetic rule, which we fixed beforehand, turned their energies into a call of growth on one surface, on the other, or with no selectivity. It was right for 22 of 50 published cases (44%), where always saying “no selectivity” is right for 25. Of the 25 selective cases it got 6 and had 3 backwards, and it called 9 of the other 25 selective. Where all the functionals agreed it was right for 19 of 38. On 24 further cases it got 11, as does that same guess. This tests the slabs, the energies and that rule together, and says nothing of any one energy's accuracy. The simpler comparisons of rates that are given here weren't tested themselves, and neither they nor the methods' agreement should be read as a forecast of whether or where a film grows. Each surface is one small, ideal patch, which is taken to stay as it is. A rate is that of the most reactive site that was found, however scarce, so a face with few such sites can seem as reactive as one with many. Steps, grain boundaries, dirt, later reactions, the precursor's decomposition in the gas and the growth of nuclei are left out, so a ratio of first steps' rates isn't a film's selectivity. This method's transition states missed our check against measurements: r²SCAN+rVV10 put 18 of 19, mostly of small molecules on silicon and metals, lower against the gas than experiments do, and was off by 0.38 eV on average (76% of their mean size, or 3.7 decades in a rate at 250 °C), and rev-vdW-DF2 by 0.30 eV (59%). A second check judged r²SCAN+rVV10's mean errors by pass marks that we fixed beforehand. Its measurements are mostly of small molecules, and its desorptions mostly of weakly bound ones, near 200 K. The 55 free-energy barriers to desorption from metals were 22% off, mostly too high, which passes, but is no better than guessing one value for all (rev-vdW-DF2 was 30% off, mostly too low, and misses). Without Au and Ag r²SCAN+rVV10's error is 32%, which would miss. The 31 on bare oxides and graphite were 18% off, which passes (rev-vdW-DF2 was 29% off, and misses). The 20 prefactors of desorption were 1.5 decades off, mostly too high, which only just passes, but is no better than guessing one value for all. The 16 free-energy barriers to a first reaction on metals were 26% off, mostly too low, which misses (rev-vdW-DF2 was 26% off, mostly too low, and misses). The 14 free-energy barriers to a layer's decomposition on metals were 51% off, mostly too high, which misses, and is no better than guessing one value for all (rev-vdW-DF2 was 50% off, and misses). The worst was four times too high, in a perfect layer that left its fragments no free site, and 3 more layers gave no value. The 10 chances that a precursor reacts at a collision were 4.2 decades off, too high in 8, which misses, and is no better than guessing one value for all (rev-vdW-DF2 was 4.0 decades off, too high in 8, and misses). About half of those references are our estimates from the dose that saturates a face, whereas the calculation is for its best site. The 12 chances that H₂ or CH₄ reacts at a collision with a metal were 1.6 decades off, too high in 12, which passes (rev-vdW-DF2 was 1.0 decades off, too high in 10, and passes). The 43 full layers' densities were 27% off, which misses. On metals the outcome was right for 42 of 43 molecules that react on heating, and 18 of 27 that leave whole, which misses. Another 5 of its slowest cases hadn't ended. No rate was checked for a precursor of Mo, Ru or Hf, on a native oxide, or for any precursor on a layer.", "definitions": "Energies are electronic ones, in eV, with no zero-point term. A binding energy, a top and a reaction energy count from the surface and the molecule apart, and are negative where they lie lower. A reaction's top is its highest saddle, or what stands in for one, and its products may lie higher still. Its barrier is that top above the whole molecule's bound state, as it's given. No barrier was searched between that state and the gas or a path's start, so the desorption barrier is taken as the binding's size. A reaction's values are those of the site where its path was followed, and its product may lie lower at another. A table of the fastest reaction's rates takes each method's own fastest at each temperature. But on a layer each reaction's way in from the gas was followed too, and gives the top where it's the harder step. A layer's loss counts from the intact layer, with any co-reactant apart. It's that of one of the better-held molecules, so a weaker one may go sooner, and the last ones later. A method that has no value for it is given r²SCAN+rVV10's in the fates. Those and the uptakes are a freshly dosed layer's, before any co-reactant. A star marks what is bound to the surface, and ·H a molecule or ligand that has taken up a hydrogen.", "rates": {"about": "Rates are by transition-state theory, from each named method's energies on r²SCAN+rVV10's structures, with a value for each temperature. The spread is the range of the methods' logarithms. rev-vdW-DF2 and optB88-vdW are close kin, so their agreement shows little. Gases are ideal, with their translation, rigid rotation, symmetry number and spin. Calculated vibrations are r²SCAN+rVV10's harmonic ones, of the whole molecule and of the surface's light atoms that it engages. A small imaginary one counts as real, and any under 50 cm⁻¹ is raised to that. Estimated vibrations come from a rule of ours, which turns a gas's rigid motions into soft vibrations and is fitted to calculated ones, so their prefactors are only typical ones. On 919 calculated states, most of them outside that fit, it misses the free energy's thermal part by 12% on average (about 13-fold in a rate at 280 °C), and by far more with bulky ligands, so it's shifted to match a like calculated state where there is one. For a bulky precursor that is bonded or reacting on an insulator's layer, that shift instead comes from fits of ours to how tightly its structure is held, made on about 4,000 calculated states. With each face left out in turn, they miss those states' thermal part by 5% on average (about threefold in a rate at 250 °C). They're less sure in the most crowded states, and at a top that is no saddle. On a conductor's layer the same fits are used, and are less sure, since they were made on insulators. They're corrected there by half of their mean miss on the clean face, for that precursor or else for others. Every site is taken to cover 0.2 nm², to match the calculated one, to ignore its neighbours and to trap each molecule that strikes it while it's empty. Desorption follows from that by detailed balance. “At once” marks a constant over kT/h, about 10¹³ s⁻¹, where this theory fails and no spread is given. A reaction's rate is how fast an unreacted site is converted for good, if that were its only reaction. A product can fall back until its by-product leaves, or until a further step uses it up, which is assumed to take a second. Only the time that a site spends unreacted is counted, so a rate can exceed that step's. A layer's group that leaves as a molecule counts as lost only once it's in the gas. An H atom that splits off an arriving molecule on a metal is assumed not to return. The rate includes the wait for a molecule, so it can't exceed the collisions, and methods that all reach that limit may still differ on the barrier. Tunnelling, other conformers and a weakly bound molecule's free gliding are left out, so the spread isn't the whole error. These are single steps on an ideal face, and not rates of growth.", "celsius": [150, 250, 350], "pressures_Pa": {"precursor": 10, "inhibitor": 100, "co-reactant": 100}}, "surfaces": {"W(110)": {"is": "bare W(110)", "work_function_eV": {"r²SCAN+rVV10": 4.99}}, "bare HfO₂": {"is": "bare amorphous HfO₂", "note": "This is one patch of 1.2 nm² of one glass, whose sites differ from each other and from other patches'.", "slab's_band_edges_from_the_vacuum_eV": {"r²SCAN+rVV10": {"highest_filled": -7.09, "lowest_empty": -2.8}, "HSE06-D3(BJ)": {"highest_filled": -7.79, "lowest_empty": -2.43}}}}, "precursor_on_the_clean_surfaces": {"W(110)": {"cell": "1.13 nm², 64 atoms before the gas, 3×3 k-points and 510 eV", "whole_molecule": {"held_by": "3 bonds between its Hf and the face's W and 3 bonds between its N and the face's W", "shortest_distances_Å": {"its Hf to the face's W": 2.97, "its N to the face's W": 2.3}, "its_most_stretched_bond": "Hf–N, by 7%", "bader_charge_of_the_bound_molecule_e": -0.37, "binding_energy_eV": {"r²SCAN+rVV10": -4.02, "rev-vdW-DF2": -3.41, "optB88-vdW": -3.36, "spread": "0.66 eV (16%)"}, "vibrations": "calculated", "desorption": {"log10_prefactor_per_second_at_250_C": 23.8, "log10_rate_constant_per_second": {"r²SCAN+rVV10": [-23.7, -14.6, -8.5], "rev-vdW-DF2": [-16.6, -8.8, -3.6], "optB88-vdW": [-15.9, -8.3, -3.2], "spread": [7.8, 6.3, 5.3]}}}, "fastest_reaction_by_r²SCAN+rVV10_at_250_C": {"equation": "Hf(NMe₂)₄ → C₈H₂₃HfN₄* + H*, by C–H scission", "sort": "scission of one of its C–H bonds", "lengths_at_its_top_Å": {"C–H, parting": 1.48}, "bader_charge_of_the_gas's_atoms_at_its_end_e": -1.24, "barrier_eV": {"r²SCAN+rVV10": 0.4, "rev-vdW-DF2": 0.37, "optB88-vdW": 0.44, "spread": "0.07 eV (18%)"}, "reaction_energy_eV": {"r²SCAN+rVV10": -4.89, "rev-vdW-DF2": -4.13, "optB88-vdW": -3.96, "spread": "0.93 eV (19%)"}, "vibrations": "calculated", "log10_prefactor_per_second_at_250_C": 13.2}, "log10_rate_of_the_fastest_reaction_per_site_per_second": {"r²SCAN+rVV10": [4.1, 4.1, 4.0], "rev-vdW-DF2": [4.1, 4.1, 4.0], "optB88-vdW": [4.1, 4.1, 4.0], "spread": [0.0, 0.0, 0.0]}, "other_reactions": [{"equation": "Hf(NMe₂)₄ → Hf(NMe₂)₃* + NMe₂*", "doubts": ["Some of these results are doubtful; see the notes after them."], "r²SCAN+rVV10": {"reaction_energy_eV": -4.24}, "notes_on_the_results": {"doubts": ["At 250 °C its product mostly falls back.", "One of its bonds parts where no saddle was located, so its saddle is that of another stage."]}}]}, "bare HfO₂": {"cell": "1.19 nm², 93 atoms before the gas, 1×1 k-points and 540 eV", "doubts": ["Some of these results are doubtful; see the notes after them."], "whole_molecule": {"held_by": "1 bond between its Hf and the face's O and 2 bonds between its N and the face's Hf", "shortest_distances_Å": {"its Hf to the face's O": 1.99, "its N to the face's Hf": 2.22}, "its_most_stretched_bond": "Hf–N, by 22%", "bader_charge_of_the_bound_molecule_e": 0.11, "binding_energy_eV": {"r²SCAN+rVV10": -3.91, "rev-vdW-DF2": -3.29, "optB88-vdW": -3.69, "HSE06-D3(BJ)": -4.06, "ωB97M-V": -4.16, "spread": "0.87 eV (22%)"}, "vibrations": "calculated", "desorption": {"log10_prefactor_per_second_at_250_C": 23.3, "log10_rate_constant_per_second": {"r²SCAN+rVV10": [-21.4, -12.9, -7.1], "rev-vdW-DF2": [-14.1, -6.9, -2.1], "optB88-vdW": [-18.7, -10.7, -5.2], "HSE06-D3(BJ)": [-23.1, -14.2, -8.2], "ωB97M-V": [-24.4, -15.2, -9.1], "spread": [10.3, 8.3, 7.0]}}}, "fastest_reaction_by_r²SCAN+rVV10_at_250_C": {"equation": "Hf(NMe₂)₄ → Hf(NMe₂)₃* + NMe₂*", "doubts": ["Some of these results are doubtful; see the notes after them."], "sort": "scission of its Hf–NMe₂ bond", "lengths_at_its_top_Å": {"Hf–N, parting": 3.09, "Hf–O, forming": 1.96, "N–Hf, forming": 2.13}, "bader_charge_of_the_gas's_atoms_at_its_end_e": 0.12, "barrier_eV": {"r²SCAN+rVV10": 0.42, "rev-vdW-DF2": 0.36, "optB88-vdW": 0.34, "HSE06-D3(BJ)": 0.4, "ωB97M-V": 0.38, "spread": "0.08 eV (19%)"}, "reaction_energy_eV": {"r²SCAN+rVV10": -4.5, "rev-vdW-DF2": -3.88, "optB88-vdW": -4.3, "HSE06-D3(BJ)": -4.69, "ωB97M-V": -4.81, "spread": "0.93 eV (21%)"}, "vibrations": "calculated", "log10_prefactor_per_second_at_250_C": 13.4, "notes_on_the_results": {"doubts": ["Its reaction energy is that of a lower form of the product, to which no way was calculated."]}}, "log10_rate_of_the_fastest_reaction_per_site_per_second": {"r²SCAN+rVV10": [4.1, 4.1, 4.0], "rev-vdW-DF2": [4.1, 4.1, 4.0], "optB88-vdW": [4.1, 4.1, 4.0], "HSE06-D3(BJ)": [4.1, 4.1, 4.0], "ωB97M-V": [4.1, 4.1, 4.0], "spread": [0.0, 0.0, 0.0]}, "notes_on_the_results": {"doubts": ["The bound molecule has a bond far longer than in the gas (Hf–N, by 22%), so it's only loosely called whole."]}}}, "inhibitor_on_the_clean_surfaces": {"W(110)": {"cell": "1.13 nm², 64 atoms before the gas, 3×3 k-points and 510 eV", "whole_molecule": {"held_by": "10 bonds between its C and the face's W and 1 bond between its N and the face's W", "shortest_distances_Å": {"its C to the face's W": 2.19, "its N to the face's W": 2.28}, "its_most_stretched_bond": "C–C, by 6%", "bader_charge_of_the_bound_molecule_e": -1.12, "binding_energy_eV": {"r²SCAN+rVV10": -3.68, "rev-vdW-DF2": -3.2, "optB88-vdW": -2.91, "spread": "0.77 eV (21%)"}, "vibrations": "calculated", "desorption": {"log10_prefactor_per_second_at_250_C": 19.5, "log10_rate_constant_per_second": {"r²SCAN+rVV10": [-24.6, -16.1, -10.4], "rev-vdW-DF2": [-18.8, -11.5, -6.5], "optB88-vdW": [-15.3, -8.7, -4.2], "spread": [9.3, 7.4, 6.2]}}}, "fastest_reaction_by_r²SCAN+rVV10_at_250_C": {"equation": "aniline → NHPh* + H*, by N–H scission", "doubts": ["Some of these results are doubtful; see the notes after them."], "sort": "scission of its N–H bond", "lengths_at_its_top_Å": {"N–H, parting": 1.38}, "bader_charge_of_the_gas's_atoms_at_its_end_e": -1.82, "barrier_eV": {"r²SCAN+rVV10": 0.92, "rev-vdW-DF2": 0.89, "optB88-vdW": 0.91, "spread": "0.03 eV (3%)"}, "top_eV": {"r²SCAN+rVV10": -2.77, "rev-vdW-DF2": -2.31, "optB88-vdW": -2.0, "spread": "0.77 eV (28%)"}, "reaction_energy_eV": {"r²SCAN+rVV10": -3.94, "rev-vdW-DF2": -3.4, "optB88-vdW": -3.14, "spread": "0.80 eV (20%)"}, "vibrations": "calculated", "log10_prefactor_per_second_at_250_C": 13.5, "notes_on_the_results": {"doubts": ["By r²SCAN+rVV10 at 250 °C its H could return within a second, so its rate holds only if that H is carried off.", "Its reaction energy is that of a lower form of the product, to which no way was calculated."]}}, "log10_rate_of_the_fastest_reaction_per_site_per_second": {"r²SCAN+rVV10": [4.4, 5.3, 5.3], "rev-vdW-DF2": [4.8, 5.3, 5.3], "optB88-vdW": [4.5, 5.3, 5.3], "spread": [0.4, 0.0, 0.0]}, "other_reactions": [{"equation": "aniline → C₆H₆N* + H*, by C–H scission", "r²SCAN+rVV10": {"top_eV": -2.75, "reaction_energy_eV": -3.82}}]}, "bare HfO₂": {"cell": "1.19 nm², 93 atoms before the gas, 1×1 k-points and 540 eV", "whole_molecule": {"held_by": "1 bond between its N and the face's Hf and 1 hydrogen bond between its H and the face's O", "shortest_distances_Å": {"its N to the face's Hf": 2.35, "its H to the face's O": 2.26}, "its_most_stretched_bond": "N–C, by 4%", "bader_charge_of_the_bound_molecule_e": 0.09, "binding_energy_eV": {"r²SCAN+rVV10": -2.13, "rev-vdW-DF2": -1.85, "optB88-vdW": -2.08, "HSE06-D3(BJ)": -2.3, "ωB97M-V": -2.27, "spread": "0.45 eV (21%)"}, "vibrations": "calculated", "desorption": {"log10_prefactor_per_second_at_250_C": 18.2, "log10_rate_constant_per_second": {"r²SCAN+rVV10": [-5.7, -1.1, 1.9], "rev-vdW-DF2": [-2.4, 1.6, 4.2], "optB88-vdW": [-5.2, -0.7, 2.3], "HSE06-D3(BJ)": [-7.7, -2.8, 0.6], "ωB97M-V": [-7.4, -2.5, 0.8], "spread": [5.3, 4.4, 3.6]}}}, "fastest_reaction_by_r²SCAN+rVV10_at_250_C": {"equation": "aniline → NHPh* + H*, by N–H scission", "doubts": ["Some of these results are doubtful; see the notes after them."], "sort": "scission of its N–H bond", "lengths_at_its_top_Å": {"N–H, parting": 1.37, "H–O, forming": 1.18, "N–Hf, forming": 2.25}, "bader_charge_of_the_gas's_atoms_at_its_end_e": 0.01, "barrier_eV": {"r²SCAN+rVV10": 0.57, "rev-vdW-DF2": 0.52, "optB88-vdW": 0.61, "HSE06-D3(BJ)": 0.66, "ωB97M-V": 0.71, "spread": "0.19 eV (33%)"}, "top_eV": {"r²SCAN+rVV10": -1.57, "rev-vdW-DF2": -1.33, "optB88-vdW": -1.47, "HSE06-D3(BJ)": -1.64, "ωB97M-V": -1.56, "spread": "0.31 eV (20%)"}, "reaction_energy_eV": {"r²SCAN+rVV10": -2.03, "rev-vdW-DF2": -1.72, "optB88-vdW": -1.86, "HSE06-D3(BJ)": -2.17, "ωB97M-V": -2.12, "spread": "0.45 eV (22%)"}, "vibrations": "calculated", "log10_prefactor_per_second_at_250_C": 13.1, "notes_on_the_results": {"doubts": ["By r²SCAN+rVV10 at 250 °C its product mostly falls back, so its rate rests on the assumed further step, and would be higher if that is quicker.", "Its reaction energy is that of a lower form of the product, to which no way was calculated."]}}, "log10_rate_of_the_fastest_reaction_per_site_per_second": {"r²SCAN+rVV10": [-0.1, 0.0, 0.1], "rev-vdW-DF2": [-0.5, -0.3, -0.2], "optB88-vdW": [-1.6, -1.2, -0.9], "HSE06-D3(BJ)": [-0.4, -0.3, -0.1], "ωB97M-V": [-0.7, -0.4, -0.3], "spread": [1.5, 1.2, 1.0]}}}, "inhibitor_layers": {"W(110)": {"form": "a layer of C₆H₆N from aniline, held by N–W and C–W bonds (aniline → C₆H₆N* + ½ H₂)", "molecules_in_the_cell": 4, "molecules_per_nm2": 2.7, "height_Å": 3.5, "bonds_to_the_face": {"N–W": {"for_each_molecule": 2.0, "mean_Å": 2.21}, "C–W": {"for_each_molecule": 6.0, "mean_Å": 2.4}}, "share_of_the_face_hidden_from_above": 0.9, "widest_opening_from_above_Å": 1.9, "widest_opening_with_one_missing_Å": 4.2, "energy_of_adding_the_first_eV": {"r²SCAN+rVV10": -3.16, "rev-vdW-DF2": -2.84, "optB88-vdW": -2.62, "spread": "0.54 eV (17%)"}, "loss_by_H₂O": {"equation": "C₆H₆N* + H₂O → aniline + OH*", "doubts": ["Some of these results are doubtful; see the notes after them."], "note": "In r²SCAN+rVV10 its top is crossed far faster than this, and the rate is set by the escape of what leaves.", "vibrations": "calculated", "notes_on_the_results": {"doubts": ["The layer is crowded, in that its weakest molecule gains 1.6 eV less than a lone one in r²SCAN+rVV10. Any one molecule's loss can relieve that, so a fast loss may only thin the layer."]}}}, "bare HfO₂": {"form": "a layer of C₆H₆N and H from aniline, held by N–Hf bonds (aniline → C₆H₆N* + H*)", "molecules_in_the_cell": 2, "molecules_per_nm2": 1.7, "height_Å": 3.0, "bonds_to_the_face": {"N–Hf": {"for_each_molecule": 1.0, "mean_Å": 2.24}}, "share_of_the_face_hidden_from_above": 0.6, "widest_opening_from_above_Å": 4.1, "widest_opening_with_one_missing_Å": 6.1, "face's_protons_left_in_the_cell": {"O–H": 1}, "energy_of_adding_the_first_eV": {"r²SCAN+rVV10": -2.03, "rev-vdW-DF2": -1.72, "optB88-vdW": -1.86, "HSE06-D3(BJ)": -2.17, "ωB97M-V": -2.12, "spread": "0.45 eV (22%)"}}}, "precursor_on_a_full_layer": {"W(110)": {"cell": "1.48 nm², with 136 atoms in the slab and its layer, 2×2 k-points and a cutoff of 510 eV", "whole_molecule": {"held_by": "no bond or hydrogen bond, going by distances", "shortest_distances_Å": {"its H to an inhibitor's H": 2.1}, "height_of_its_Hf_above_the_undisturbed_layer's_highest_heavy_atom_Å": 1.7, "bader_charge_of_the_bound_molecule_e": -0.01, "binding_energy_eV": {"r²SCAN+rVV10": -0.97, "rev-vdW-DF2": -0.82, "optB88-vdW": -1.12, "spread": "0.30 eV (31%)"}, "vibrations": "estimated", "desorption": {"log10_prefactor_per_second_at_250_C": 19.1, "log10_rate_constant_per_second": {"r²SCAN+rVV10": [8.8, 10.8, 12.1], "rev-vdW-DF2": [10.6, 12.3, "at once"], "optB88-vdW": [7.1, 9.4, 11.0], "spread": [3.5, 2.9, null]}}}, "fastest_reaction_by_r²SCAN+rVV10_at_250_C": {"equation": "Hf(NMe₂)₄ → C₈H₂₃HfN₄* + H*, by C–H scission", "doubts": ["Some of these results are doubtful; see the notes after them."], "sort": "scission of one of its C–H bonds", "lengths_at_its_top_Å": {"C–H, parting": 1.63}, "barrier_eV": {"r²SCAN+rVV10": 1.0, "rev-vdW-DF2": 1.15, "optB88-vdW": 1.25, "spread": "0.25 eV (25%)"}, "top_eV": {"r²SCAN+rVV10": 0.03, "rev-vdW-DF2": 0.33, "optB88-vdW": 0.13, "spread": "0.30 eV"}, "reaction_energy_eV": {"r²SCAN+rVV10": -0.86, "rev-vdW-DF2": -0.47, "optB88-vdW": -0.64, "spread": "0.39 eV (45%)"}, "vibrations": "estimated", "log10_prefactor_per_second_at_250_C": 11.6, "notes_on_the_results": {"doubts": ["By r²SCAN+rVV10 at 250 °C its H could return within a second, so its rate holds only if that H is carried off.", "Its saddle wasn't followed down to the reactants and the products.", "The search moved inhibitors by up to 1.9 Å across the face, and the energies include that. No barrier to those moves was calculated, so the layer may block more than this shows."]}}, "log10_rate_of_the_fastest_reaction_per_site_per_second": {"r²SCAN+rVV10": [-2.8, -3.0, -3.0], "rev-vdW-DF2": [-6.4, -5.9, -5.5], "optB88-vdW": [-4.0, -4.0, -3.9], "spread": [3.6, 2.9, 2.5]}, "other_reactions": [{"equation": "Hf(NMe₂)₄ → Hf(NMe₂)₃* + NMe₂*", "doubts": ["Some of these results are doubtful; see the notes after them."], "r²SCAN+rVV10": {"top_eV": 0.53, "reaction_energy_eV": -0.54}, "notes_on_the_results": {"doubts": ["At 250 °C its product mostly falls back.", "The search moved inhibitors by up to 2.3 Å across the face, and the energies include that. No barrier to those moves was calculated, so the layer may block more than this shows."]}}, {"equation": "[C₆H₅N]H* + Hf(NMe₂)₄ → [C₆H₅N]Hf(NMe₂)₃* + HNMe₂, where the inhibitor's group is in square brackets", "r²SCAN+rVV10": {"reaction_energy_with_the_by_product_in_the_gas_eV": -0.62}}]}, "bare HfO₂": {"note": "These take the layer as given, though r²SCAN+rVV10 doesn't show it to stay at 350 °C.", "cell": "1.19 nm², with 121 atoms in the slab and its layer, 1×1 k-points and a cutoff of 540 eV", "not_searched": ["The products of scission of its Hf–NMe₂ bond were only the bound precursor, with a bridging ligand."], "whole_molecule": {"held_by": "bonding of its Hf to the face's O and bonding of its N to the face's Hf", "shortest_distances_Å": {"its N to the face's Hf": 2.33, "its Hf to the face's O": 2.24}, "height_of_its_Hf_above_the_undisturbed_layer's_highest_heavy_atom_Å": -1.0, "bader_charge_of_the_bound_molecule_e": 0.06, "binding_energy_eV": {"r²SCAN+rVV10": -1.8, "rev-vdW-DF2": -1.42, "optB88-vdW": -1.85, "HSE06-D3(BJ)": -1.88, "ωB97M-V": -1.96, "spread": "0.54 eV (30%)"}, "vibrations": "estimated", "desorption": {"log10_prefactor_per_second_at_250_C": 23.1, "log10_rate_constant_per_second": {"r²SCAN+rVV10": [3.0, 6.9, 9.5], "rev-vdW-DF2": [7.6, 10.6, 12.6], "optB88-vdW": [2.4, 6.4, 9.1], "HSE06-D3(BJ)": [2.1, 6.1, 8.8], "ωB97M-V": [1.1, 5.4, 8.2], "spread": [6.5, 5.2, 4.4]}}}, "fastest_reaction_by_r²SCAN+rVV10_at_250_C": {"equation": "[C₆H₅N]H* + Hf(NMe₂)₄ → [C₆H₅N]Hf(NMe₂)₃* + HNMe₂, where the inhibitor's group is in square brackets", "doubts": ["Some of these results are doubtful; see the notes after them."], "sort": "an attack at the inhibitor's own N–H", "lengths_at_its_top_Å": {"N–H, parting": 1.28, "H–N, forming": 1.37, "Hf–N, forming": 2.38}, "barrier_eV": {"r²SCAN+rVV10": 2.03, "rev-vdW-DF2": 1.97, "optB88-vdW": 2.01, "HSE06-D3(BJ)": 2.05, "ωB97M-V": 2.19, "spread": "0.22 eV (11%)"}, "top_eV": {"r²SCAN+rVV10": 0.23, "rev-vdW-DF2": 0.55, "optB88-vdW": 0.16, "HSE06-D3(BJ)": 0.18, "ωB97M-V": 0.23, "spread": "0.39 eV (170%)"}, "reaction_energy_with_the_by_product_in_the_gas_eV": {"r²SCAN+rVV10": -0.34, "rev-vdW-DF2": -0.15, "optB88-vdW": -0.43, "HSE06-D3(BJ)": -0.47, "ωB97M-V": -0.4, "spread": "0.32 eV (94%)"}, "desorption_barrier_of_the_by_product_eV": {"r²SCAN+rVV10": 0.29, "rev-vdW-DF2": 0.13, "optB88-vdW": 0.3, "HSE06-D3(BJ)": 0.23, "ωB97M-V": 0.38, "spread": "0.25 eV (86%)"}, "vibrations": "estimated", "log10_prefactor_per_second_at_250_C": 13.3, "notes_on_the_results": {"doubts": ["Other bonds changed too, or an inhibitor was pushed up, and the energies include that."]}}, "log10_rate_of_the_fastest_reaction_per_site_per_second": {"r²SCAN+rVV10": [-10.2, -8.5, -8.1], "rev-vdW-DF2": [-13.0, -11.7, -10.7], "optB88-vdW": [-10.0, -7.9, -7.5], "HSE06-D3(BJ)": [-10.5, -8.0, -7.7], "ωB97M-V": [-12.1, -8.6, -8.1], "spread": [3.0, 3.8, 3.2]}}}, "precursor_on_a_layer_with_one_molecule_missing": {"W(110)": {"cell": "1.48 nm², with 123 atoms in the slab and its layer, 2×2 k-points and a cutoff of 510 eV", "whole_molecule": {"held_by": "hydrogen bonding of its N to an inhibitor's H", "shortest_distances_Å": {"its N to an inhibitor's H": 2.35}, "height_of_its_Hf_above_the_undisturbed_layer's_highest_heavy_atom_Å": 2.6, "bader_charge_of_the_bound_molecule_e": -0.05, "binding_energy_eV": {"r²SCAN+rVV10": -1.08, "rev-vdW-DF2": -0.88, "optB88-vdW": -1.17, "spread": "0.29 eV (27%)"}, "vibrations": "estimated", "desorption": {"log10_prefactor_per_second_at_250_C": 19.1, "log10_rate_constant_per_second": {"r²SCAN+rVV10": [7.6, 9.8, 11.3], "rev-vdW-DF2": [10.0, 11.7, 12.9], "optB88-vdW": [6.4, 8.9, 10.5], "spread": [3.6, 2.8, 2.4]}}}, "fastest_reaction_by_r²SCAN+rVV10_at_250_C": {"equation": "[C₆H₅N]H* + Hf(NMe₂)₄ → [C₆H₅N]Hf(NMe₂)₃* + HNMe₂, where the inhibitor's group is in square brackets", "sort": "an attack at the inhibitor's own N–H", "lengths_at_its_top_Å": {"N–H, parting": 1.43, "H–N, forming": 1.23, "Hf–N, forming": 3.92}, "barrier_eV": {"r²SCAN+rVV10": 0.61, "rev-vdW-DF2": 0.56, "optB88-vdW": 0.63, "spread": "0.07 eV (11%)"}, "top_eV": {"r²SCAN+rVV10": -0.47, "rev-vdW-DF2": -0.31, "optB88-vdW": -0.54, "spread": "0.23 eV (49%)"}, "reaction_energy_with_the_by_product_in_the_gas_eV": {"r²SCAN+rVV10": -1.25, "rev-vdW-DF2": -0.98, "optB88-vdW": -1.15, "spread": "0.27 eV (22%)"}, "desorption_barrier_of_the_by_product_eV": "The products lie under 0.1 eV higher apart than where the path ended, which may be a strained state.", "vibrations": "estimated", "log10_prefactor_per_second_at_250_C": 11.6}, "log10_rate_of_the_fastest_reaction_per_site_per_second": {"r²SCAN+rVV10": [2.6, 1.4, 0.6], "rev-vdW-DF2": [0.8, -0.1, -0.6], "optB88-vdW": [3.4, 2.1, 1.2], "spread": [2.6, 2.2, 1.8]}, "other_reactions": [{"equation": "Hf(NMe₂)₄ → C₈H₂₃HfN₄* + H*, by C–H scission", "r²SCAN+rVV10": {"top_eV": -0.4, "reaction_energy_eV": -1.73}}]}, "bare HfO₂": {"note": "These take the layer as given, though r²SCAN+rVV10 doesn't show it to stay at 350 °C.", "cell": "1.19 nm², with 107 atoms in the slab and its layer, 1×1 k-points and a cutoff of 540 eV", "whole_molecule": {"held_by": "bonding of its N to the face's Hf and bonding of its Hf to the face's O", "shortest_distances_Å": {"its N to the face's Hf": 2.22, "its Hf to the face's O": 2.18}, "height_of_its_Hf_above_the_undisturbed_layer's_highest_heavy_atom_Å": -1.0, "bader_charge_of_the_bound_molecule_e": 0.15, "binding_energy_eV": {"r²SCAN+rVV10": -3.23, "rev-vdW-DF2": -2.56, "optB88-vdW": -2.99, "HSE06-D3(BJ)": -3.33, "ωB97M-V": -3.47, "spread": "0.91 eV (28%)"}, "vibrations": "estimated", "desorption": {"log10_prefactor_per_second_at_250_C": 24.7, "log10_rate_constant_per_second": {"r²SCAN+rVV10": [-11.9, -4.9, -0.1], "rev-vdW-DF2": [-4.0, 1.5, 5.2], "optB88-vdW": [-9.1, -2.6, 1.7], "HSE06-D3(BJ)": [-13.1, -5.9, -1.0], "ωB97M-V": [-14.8, -7.2, -2.1], "spread": [10.8, 8.7, 7.3]}}}, "fastest_reaction_by_r²SCAN+rVV10_at_250_C": {"doubts": ["Its top is a structure with a sum of its reacting bonds' lengths held where, in DFT's own scan along that, the force on its spring changed sign.", "Some of these results are doubtful; see the notes after them."], "sort": "scission of its Hf–NMe₂ bond", "lengths_at_its_top_Å": {"Hf–N, parting": 2.94, "Hf–O, forming": 2.18, "N–Hf, forming": 2.24}, "barrier_eV": {"r²SCAN+rVV10": 1.0, "rev-vdW-DF2": 0.86, "optB88-vdW": 0.86, "HSE06-D3(BJ)": 1.02, "ωB97M-V": 1.06, "spread": "0.20 eV (20%)"}, "top_eV": {"r²SCAN+rVV10": -2.22, "rev-vdW-DF2": -1.71, "optB88-vdW": -2.13, "HSE06-D3(BJ)": -2.31, "ωB97M-V": -2.41, "spread": "0.70 eV (32%)"}, "reaction_energy_eV": {"r²SCAN+rVV10": -4.06, "rev-vdW-DF2": -3.49, "optB88-vdW": -3.97, "HSE06-D3(BJ)": -4.23, "ωB97M-V": -4.29, "spread": "0.80 eV (20%)"}, "vibrations": "estimated", "log10_prefactor_per_second_at_250_C": 13.8, "notes_on_the_results": {"doubts": ["A constrained structure stands in for its transition state, so its rate is rough.", "A bond is held shorter in its top than in its product, which may raise that top.", "The search met a form of the layer that lies 0.17 eV below the one that it was given, and its energies count from that.", "Other bonds changed too, or an inhibitor was pushed up, and the energies include that."]}}, "log10_rate_of_the_fastest_reaction_per_site_per_second": {"r²SCAN+rVV10": [1.5, 3.7, 4.0], "rev-vdW-DF2": [3.2, 4.1, 4.0], "optB88-vdW": [3.1, 4.1, 4.0], "HSE06-D3(BJ)": [1.3, 3.6, 4.0], "ωB97M-V": [0.8, 3.2, 4.0], "spread": [2.4, 0.9, 0.0]}, "other_reactions": [{"equation": "[C₆H₅N]H* + Hf(NMe₂)₄ → [C₆H₅N]Hf(NMe₂)₃* + HNMe₂, where the inhibitor's group is in square brackets", "r²SCAN+rVV10": {"top_eV": -1.92, "reaction_energy_with_the_by_product_in_the_gas_eV": -2.05}, "notes_on_the_results": {"doubts": ["The search met a form of the layer that lies 0.17 eV below the one that it was given, and its energies count from that."]}}], "notes_on_the_results": {"doubts": ["The search met a form of the layer that lies 0.17 eV below the one that it was given, and its energies count from that."]}}}, "comparison": {"about": "These are calculated steps on ideal slabs, and no forecast of whether or where a film grows, even where the methods agree. A rule that we built on such steps called 22 of 50 published cases of selective deposition rightly (44%), where always saying “no selectivity” gets 25. What follows comes from the same states as the rates above. The precursor's uptake is how often an empty site gains it for at least a second. Where the bound molecule stays that long, every collision is assumed to count, less any that a calculated saddle before that state turns back. Otherwise it's the collisions times the chance of its likeliest reaction that leaves its central atom there. It has a range where a product can fall back or carry that atom off, or where the whole molecule, if it ignored its neighbours, would fill most sites but leaves within a second, as the further step that uses that state up takes a second or no time. Where r²SCAN+rVV10 has a by-product leave within that second, its calculated exit is the further step, and gives no range. By our own criterion the inhibitor stays where a lone molecule takes the layer's form within 100 s at 100 Pa, and then can't return to the gas within a second. A form that loses an H to a metal, or an acidic one to a bare metallic nitride's N or a metal's adsorbed O (whose hop to the metal is assumed), stays instead unless it's over 0.2 eV uphill in free energy, with that H adsorbed or gone as H₂ at 0.1 Pa, and always where we lack the H's energy. The layer is then taken to be complete, unless heat removes one of its molecules, or takes one over the top of a scission on a metal (other than a β hydrogen's), within a second, which may only thin it, and the precursor then has no rate. Nor has it where a form that wouldn't last crosses such a top, or loses one of two fragments other than H, sooner than it returns to the gas. Otherwise, where no form stays the surface is taken to be clean, though a few molecules may still break there, and where only another form does, whose layer wasn't calculated, the precursor has no rate. A layer is full by our own cut-off on what a further molecule gains, and a missing molecule's site is as it was before the inhibitor came. Further bonds, cross-links and reactions of a molecule's leftover ligands are left out, and only a few sorts of loss were searched. A form that has given off a by-product is assumed not to return, though on a hydroxylated oxide it might, by taking a neighbouring OH's proton.", "the_inhibitor's_fate": {"W(110)": {"note": "These leave out its decomposition, which has no calculated rate.", "r²SCAN+rVV10": ["stays unless it decomposes", "stays unless it decomposes", "stays unless it decomposes"], "rev-vdW-DF2": ["stays unless it decomposes", "stays unless it decomposes", "stays unless it decomposes"], "optB88-vdW": ["stays unless it decomposes", "stays unless it decomposes", "stays unless it decomposes"]}, "bare HfO₂": {"note": "These leave out its decomposition, which has no calculated rate.", "r²SCAN+rVV10": ["stays", "stays", "doesn't stay"], "rev-vdW-DF2": ["stays", "doesn't stay", "doesn't stay"], "optB88-vdW": ["stays", "stays in another form", "doesn't stay"], "HSE06-D3(BJ)": ["stays", "stays", "doesn't stay"], "ωB97M-V": ["stays", "stays", "doesn't stay"]}}, "log10_of_the_precursor's_uptake_on_W(110)_over_that_on_bare HfO₂": {"without the inhibitor": {"r²SCAN+rVV10": [0.0, 0.0, 0.0], "rev-vdW-DF2": [0.0, 0.0, 0.0], "optB88-vdW": [0.0, 0.0, 0.0], "spread": [0.0, 0.0, 0.0]}}, "at_250_C": {"the inhibitor": "By r²SCAN+rVV10, on W(110) the inhibitor stays unless it decomposes, and on bare HfO₂ it stays. On W(110) no rate is given for the layer's loss by heat. On bare HfO₂ no rate is given for the layer's loss by heat or H₂O. By rev-vdW-DF2, on bare HfO₂ it doesn't stay. By optB88-vdW, on bare HfO₂ it stays in another form.", "without the inhibitor": "By r²SCAN+rVV10, on W(110) the precursor binds by 4.0 eV and stays, and is assumed to be taken up at every collision, which is an upper limit, as any barrier on its way in is left out. On bare HfO₂ the precursor binds by 3.9 eV and stays, and is assumed to be taken up at every collision, which is an upper limit, as any barrier on its way in is left out. On bare HfO₂ its bound state already has a bond far longer than in the gas, and so is partly reacted. Its calculated uptake is within tenfold on the two by all 3 methods. It's over 1 s⁻¹ on both by all 3 methods."}}, "run_times": {"about": "Measured hours of all the calculations that this pair draws on, most of which other records share. A card is a GPU.", "programs": ["dft", "dft", "PET-MAD-S 1.6.0", "simple-dftd3 1.7"], "r²SCAN+rVV10": {"core_hours": 1210.27}, "rev-vdW-DF2": {"core_hours": 149.06}, "optB88-vdW": {"core_hours": 164.87}, "HSE06-D3(BJ)": {"core_hours": 112.09, "card_hours": 0.01}, "ωB97M-V": {"core_hours": 452.35, "card_hours": 0.01}, "searches, and other runs": {"core_hours": 585.71, "card_hours": 0.31}}}